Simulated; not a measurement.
{"formula": "NaLiTa2Se4", "space_group": "P-3m1", "property": "orbital make-up of the electronic states", "method": {"name": "r²SCAN, with Löwdin's projections of the states", "program": "our DFT code", "known_error": "In our tests on 61 crystals, our DFT code and VASP agreed within 0.05 eV on a centre and 1 point on a share nine times in ten, but another choice of orbitals often changes a share by 10 to 60% of itself, and typically moves a centre by 0.1 eV, or by 0.3 for an early metal's d and 0.7 for a metal's p."}, "notes": ["Our DFT code projects the states on free atoms' orbitals, made orthogonal by Löwdin's method, and our own script averages over energy, so counts and shares are approximate.", "A shell's centre is the mean energy of the middle 80% of its filled states, over all its element's atoms, and its marks are the means around their 10% and 90% points. Its count includes its share of the bonds, so a formally empty shell has one too.", "Energies are from the valence-band top, and states are counted down to −17 eV. A shell may have gaps between its marks, so its centre is a mean and needn't be a level. Weight in a distant band can pull a mark far out, and the centre too.", "The shares of the highest filled and the lowest empty state are means over any states that are degenerate with them. Those within 0.3 eV can differ, since a flatter band nearby can outweigh that state.", "The rest of the states lies in shells that aren't named, such as most elements' outer s, or in no orbital, as between the atoms. Most metals' empty p shells aren't projected on, so their neighbours' counts and shares take in part of that weight.", "These states are calculated without spin–orbit coupling, which would split Se 4p and Ta 5d."], "values": {"filled_shells": {"Ta 5d": {"electrons_per_atom": 4.1, "centre_eV": -3.24, "lower_mark_eV": null, "upper_mark_eV": -0.8}, "Se 4p": {"electrons_per_atom": 4.6, "centre_eV": -4.49, "lower_mark_eV": -6.5, "upper_mark_eV": -2.8}}, "shares_within_0.3_eV_of_the_valence_band_top_percent": {"Ta 5d": 75, "Se 4p": 18, "the rest": 6}, "shares_within_0.3_eV_of_the_conduction_band_bottom_percent": {"Ta 5d": 54, "Se 4p": 13, "the rest": 33}, "shares_of_the_highest_filled_state_percent": {"Ta 5d": 74, "Se 4p": 19, "the rest": 7}, "shares_of_the_lowest_empty_state_percent": {"Ta 5d": 54, "Se 4p": 13, "the rest": 34}}, "structure": {"cell": {"a": 3.52, "c": 14.232}, "sites": [["Na", "1a", 0, 0, 0], ["Li", "1b", 0, 0, 0.5], ["Ta", "2c", 0, 0, 0.2623], ["Se", "2d", "1/3", "2/3", 0.1466], ["Se", "2d", "1/3", "2/3", 0.3784]], "relaxed_in": "r²SCAN", "starting_structure": "a calculated one from the Open Quantum Materials Database"}, "ground_state": {"method": "r²SCAN", "program": "our DFT code", "energy_above_hull_meV_per_atom": 1, "magnetic_order": "none"}, "notes_on_the_results": {"notes": ["Part of Ta 5d lies far down, among the s bands, which pull its lower mark down to −8.9 eV, so that isn't given as a value.", "The remaining notes are on the crystal's structure and ground state.", "At its size, the gap in r²SCAN is typically 20 to 40% too narrow, by our tests, and can be under half the real one."]}, "run_times": {"this_property": ["Our DFT code, r²SCAN single point with density of states (8 atoms, 300 k-points, 1,296-point k-mesh for the density of states): 6 s on 16 vCPUs (AMD EPYC)."]}}